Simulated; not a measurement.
{"formula": "Cs3Te2S", "space_group": "P-62m", "property": "band gap", "method": {"name": "HSE06, without phonons or spin–orbit coupling, but for the values that name the coupling", "program": "our DFT code", "known_error": "In our tests on 150 semiconductors to which it gave 1 to 4 eV, HSE06 missed the measured gap by 0.3 eV on average, and was up to about 1 eV too narrow in ionic ones."}, "notes": ["The change that spin–orbit coupling makes to the gap is from HSE06 made self-consistent with it.", "In our tests on 16 gaps under 4 eV, HSE06 with the coupling was 0.2 eV narrower than measured on average, and it can be 1 eV narrower in an ionic crystal."], "structure": {"cell": {"a": 9.977, "c": 6.621}, "sites": [["Cs", "3f", 0.2862, 0, 0], ["Cs", "3g", 0.6699, 0, 0.5], ["Te", "4h", "1/3", "2/3", 0.2105], ["S", "2e", 0, 0, 0.3395]], "relaxed_in": "r²SCAN+rVV10", "starting_structure": "a calculated one, made by putting other elements into a structure from the Materials Project or the Crystallography Open Database and relaxing it with the learned potential PET-OMat"}, "values": {"band_gap_eV": 1.37, "gap_type": "indirect", "valence_top_at": "Γ", "conduction_bottom_at": "A", "least_direct_gap_eV": 1.72, "least_direct_gap_at": "A", "band_gap_with_spin_orbit_eV": 1.13, "least_direct_gap_with_spin_orbit_eV": 1.53}, "ground_state": {"method": "r²SCAN+rVV10", "program": "our DFT code", "energy_above_hull_meV_per_atom": 41, "band_gap_eV": 0.86, "band_gap_with_spin_orbit_eV": 0.65, "magnetic_order": "none"}, "repeats": [{"of": "relaxation and ground state", "report": ["VASP relaxed Cs₃Te₂S again in r²SCAN+rVV10, from our DFT code's structure but with its own starting spins, with VASP's own PAW files and energies of the elements. Our DFT code's values are in brackets.", "It has space group P-62m, with a = 9.999 Å (9.977 Å), c = 6.594 Å (6.621 Å), and no atom shifted by more than 0.011 Å within the cell.", "Formation energy: −1.081 eV per atom (−1.082).", "Volume: 47.58 Å³ per atom (47.56).", "Gap in HSE06: 1.32 eV (1.37).", "Gap in r²SCAN+rVV10: 0.82 eV (0.86).", "For the gap, VASP ran HSE06 on a coarse k-mesh. Its gap is corrected by the change in our DFT code's from that mesh to the ground state's, which is +0.02 eV."], "run_times": {"this_calculation": ["The learned potential PET-OMat, finite-difference Hessian to precondition DFT's relaxation, 3 runs (12 atoms): 7 to 9 s each on 4 vCPUs (AMD EPYC), summing to 25 s.", "Our DFT code, HSE06 single point with band energies (12 atoms, 12 k-points, bands at 2 k-points): 21 s on 16 vCPUs (Intel Xeon)."]}}], "run_times": {"this_property": ["Our DFT code, HSE06 single point with band energies (12 atoms, 36 k-points, bands at 2 k-points): 39 s on 32 vCPUs (Intel Xeon).", "Our DFT code, HSE06 single point with band energies (12 atoms, 12 k-points, bands at 1 k-point): 11 s on 16 vCPUs (Intel Xeon 6975P-C).", "Our DFT code, HSE06+SOC single point with band energies (12 atoms, 12 k-points, bands at 1 k-point): 84 s on 32 vCPUs (Intel Xeon).", "Together these used 69 vCPU-minutes."]}}